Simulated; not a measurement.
{"formula": "Zr8Co2Ni", "space_group": "C2/m", "property": "electric field gradients and quadrupole couplings", "method": {"name": "r²SCAN", "program": "our DFT code", "known_error": "In our tests on 74 crystals, none a known magnet or with a U, 83 quadrupole couplings lay typically 10% from the measured ones, but small ones can be far off, and in four salts with nearly degenerate d orbitals Fe's Mössbauer splittings were mostly 1.6 to 3 times too large."}, "notes": ["The gradients are for atoms at rest. Vzz is the tensor's principal value of largest size. A coupling is the size of eQVzz/h, for the isotope's tabulated quadrupole moment Q (Stone, IAEA, INDC(NDS)-0833, 2021). A site's number counts its element's sites in the structure's order.", "The gradient at Ni is less sure than the known error says. In our repeats of gradients over 0.3 × 10²¹ V/m² that passed our other checks, our DFT code's and VASP's sizes differed by over a quarter at 17 of 48 sites of Ni and 12 of 44 of Ir, against 4% of all others.", "The gradients are those of the magnetic state, whose order, uneven filling of the orbitals or slight distortion can give a site a gradient or an asymmetry that the structure's symmetry forbids. Where it makes a site's atoms differ, the largest is given. An NQR line leaves out the hyperfine field of that order, which would split it.", "The remaining notes are on the crystal's structure and ground state.", "r²SCAN puts the magnetic metals Cr, Fe and Co too low in energy beside many of their compounds, so one that has been made can seem unstable, most of all where that element is among its competing phases."], "caution": "Some of these results are doubtful; see the notes after them.", "values": {"sites": {"Zr1": {"Vzz_1e21_V_per_m2": -4.97, "asymmetry": 0.51, "isotope": "91Zr", "quadrupole_coupling_size_MHz": 21.1, "highest_NQR_line_MHz": 6.07}, "Zr2": {"Vzz_1e21_V_per_m2": -6.11, "asymmetry": 0.39, "isotope": "91Zr", "quadrupole_coupling_size_MHz": 26.0, "highest_NQR_line_MHz": 7.59}, "Zr3": {"Vzz_1e21_V_per_m2": 6.8, "asymmetry": 0.97, "isotope": "91Zr", "quadrupole_coupling_size_MHz": 28.9, "highest_NQR_line_MHz": 7.69}, "Zr4": {"Vzz_1e21_V_per_m2": -2.46, "asymmetry": 0.83, "isotope": "91Zr", "quadrupole_coupling_size_MHz": 10.5, "highest_NQR_line_MHz": 2.84}, "Co": {"Vzz_1e21_V_per_m2": 5.4, "asymmetry": 0.58, "Vzz_axis": "along a (towards a neighbouring Zr)", "isotope": "59Co", "quadrupole_coupling_size_MHz": 54.8, "highest_NQR_line_MHz": 11.3}, "Ni": {"Vzz_1e21_V_per_m2": -2.45, "asymmetry": 0.64, "isotope": "61Ni", "quadrupole_coupling_size_MHz": 9.6, "highest_NQR_line_MHz": 5.12}}}, "structure": {"cell": {"a": 16.581, "b": 4.637, "c": 5.957, "beta": 110.47}, "sites": [["Zr", "4i", 0.0911, 0, 0.4701], ["Zr", "4i", 0.1758, 0, 0.0098], ["Zr", "4i", 0.3, 0, 0.6553], ["Zr", "4i", 0.4687, 0, 0.2205], ["Co", "4i", 0.3316, 0, 0.2621], ["Ni", "2a", 0, 0, 0]], "relaxed_in": "r²SCAN", "starting_structure": "a calculated one from the Alexandria database"}, "ground_state": {"method": "r²SCAN", "program": "our DFT code", "energy_above_hull_meV_per_atom": 88, "magnetic_order": "antiferromagnetic", "kind_of_order_is_decided_in_this_method": false}, "notes_on_the_results": {"notes": ["By Löwdin's projections, Co's d orbitals hold 7.89 electrons, and dxy + dx²−y² − (dxz + dyz)/2 − dz² is 0.00, with z along the axis of Vzz. These counts move charge from anions to cations, so they compare only between sites with like neighbours, and to about 0.03 electron. A positive imbalance makes Vzz more positive, but uneven p orbitals, which aren't counted, often outweigh it.", "At Zr1, Zr2, Zr3, Zr4 and Ni, a coarser mesh of k-points may change the gradient by up to a quarter, or by 0.04 × 10²¹ V/m² where it is small.", "Where the asymmetry is near 1, Vzz's sign and axis say little.", "The remaining notes are on the crystal's structure and ground state.", "The magnetic order is undecided, since the lowest states are too close to rank with confidence. DFT often gives a metal weak moments that the real one lacks, so this one's may not be real."]}, "run_times": {"this_property": ["Our DFT code, r²SCAN single point with electric field gradients, 2 runs (22 atoms, spin-polarised): 1.8 min (480 k-points) and 2.0 min (225 k-points) on 16 vCPUs.", "Our DFT code, r²SCAN single point (22 atoms, 225 k-points, spin-polarised): 66 s on 16 vCPUs (AMD EPYC).", "Together these used 78 vCPU-minutes."]}}